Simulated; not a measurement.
{"formula": "Na2Li2OsO6", "space_group": "P-31m", "property": "spin–orbit splittings at the band edges", "method": {"name": "r²SCAN with spin–orbit coupling", "program": "dft", "known_error": "In our tests on 11 semiconductors with no atom heavier than tellurium, r²SCAN's split-off energies were typically 5% under the measured ones (in Carrier and Wei, arXiv:cond-mat/0403409), while its gaps are usually too narrow, and its spin splittings have had only one test against measurement (Sakano et al., arXiv:1205.3005)."}, "notes": ["The bands, and so the gap, were made self-consistent with spin–orbit coupling, with no atom moved.", "The crystal has an inversion, which with time reversal keeps every level twofold, so no band's spins are split.", "Coordinates of k are in the reciprocal axes of the conventional cell.", "The remaining notes are on the crystal's structure and ground state.", "The gap in r²SCAN is typically 20 to 30% too narrow, by our tests."], "structure": {"cell": {"a": 5.036, "c": 5.302}, "sites": [["Na", "2c", "1/3", "2/3", 0], ["Li", "2d", "1/3", "2/3", 0.5], ["Os", "1b", 0, 0, 0.5], ["O", "6k", 0.3024, 0, 0.3014]], "relaxed_in": "r²SCAN", "starting_structure": "a calculated one from the Alexandria database"}, "values": {"r²SCAN_gap_without_the_coupling_eV": 1.59, "r²SCAN_gap_with_the_coupling_eV": 1.5, "valence_top_at": "near k = (0.67, −0.33, 0.12)", "conduction_bottom_at": "Γ", "valence_spin_splitting_meV": 0, "valence_spin_splitting_coefficient_α_eV_Å": 0, "conduction_spin_splitting_meV": 0, "conduction_spin_splitting_coefficient_α_eV_Å": 0}, "ground_state": {"method": "r²SCAN", "program": "dft", "energy_above_hull_meV_per_atom": 11, "magnetic_order": "none"}, "notes_on_the_results": {"notes": ["Without the coupling, the conduction edge at Γ has three levels within 481 meV. With it, the second pair of levels there lies 449 meV higher than the first, and the third 841 meV higher. The closest fit to one threefold level has a split-off energy of 508 meV, with the reverse of the coupling's sign in p orbitals. That doesn't count as a value, since levels so far apart may be unrelated, and fit by chance.", "Without the coupling, the valence edge isn't a threefold level that lies clear of the other bands, so it gets no split-off energy."]}, "run_times": {"this_property": ["r²SCAN+SOC single point with band energies (11 atoms, 96 k-points, with a search for the band edges over many further k-points): 6 s on 16 vCPUs (Intel Xeon)."]}}